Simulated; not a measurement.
{"formula": "CrSO4·3H2O", "space_group": "Cc", "property": "altermagnetism and spin splitting", "method": {"name": "r²SCAN+U (U = 1 eV on Cr)", "program": "dft", "known_error": "Its classing of a given order agreed with a second analysis for all 137 antiferromagnets in our tests, so it is as sure as the calculated order and structure."}, "notes": ["In the calculated order, spins are opposed in all of the Cr–Cr pairs at 5.16 Å and in none at 5.43 Å. The real crystal's pattern can be another.", "The remaining notes are on the crystal's structure and ground state.", "In our tests on oxides, the gap in r²SCAN with a U missed measured ones by 0.5 eV on average, and was about as often too wide as too narrow.", "r²SCAN+U can choose the wrong magnetic order, or give one to a crystal that really has none."], "structure": {"cell": {"a": 5.629, "b": 13.271, "c": 7.485, "beta": 95.21}, "sites": [["Cr", "4a", 0, 0.134, 0], ["H", "4a", 0.0863, 0.1051, 0.3567], ["H", "4a", 0.0501, 0.3349, 0.5352], ["H", "4a", 0.1855, 0.3092, 0.7253], ["H", "4a", 0.2341, 0.1977, 0.2926], ["H", "4a", 0.3654, 0.0812, 0.7924], ["H", "4a", 0.3894, 0.0252, 0.9793], ["S", "4a", 0.2387, 0.3832, 0.0808], ["O", "4a", 0.021, 0.4406, 0.1118], ["O", "4a", 0.1685, 0.1321, 0.2562], ["O", "4a", 0.1829, 0.3005, 0.9518], ["O", "4a", 0.1996, 0.3091, 0.595], ["O", "4a", 0.3207, 0.0859, 0.9165], ["O", "4a", 0.3313, 0.3351, 0.2544], ["O", "4a", 0.4208, 0.4506, 0.0158]], "relaxed_in": "r²SCAN+U (U = 1 eV on Cr)", "starting_structure": "a measured one from the Crystallography Open Database"}, "values": {"is_altermagnet": false, "largest_spin_moment_within_a_sphere_μB": 3.15, "best_other_order_less_best_altermagnet_meV_per_magnetic_atom": -1.4}, "ground_state": {"method": "r²SCAN+U", "program": "dft", "energy_above_hull_meV_per_atom": 62, "magnetic_order": "antiferromagnetic"}, "notes_on_the_results": {"notes": ["It isn't an altermagnet, since a translation takes one spin's atoms to the other's, which makes the two spins' bands the same at every k-point. Of the orders that were searched, the best altermagnet lies 1.4 meV per Cr higher. That compares the best order of each sort on the structure and k-points of the search's rougher runs, and so leaves out what each gains by relaxing."]}}